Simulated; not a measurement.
{"formula": "Mg2RhBi2", "space_group": "I4_1/amd", "property": "plasma frequency and Fermi velocity", "method": {"name": "r²SCAN+rVV10", "program": "The DFT code and BoltzTraP2 26.3.1", "known_error": "In our tests on 28 metals, its plasma frequencies missed the measured ones by 13% in the median and were mostly too high, most of all in the magnets Fe and FeSn, at 1.7 and 2.6 times the measured."}, "notes": ["BoltzTraP2 interpolated the bands from 572 irreducible k-points. The sums over the Fermi surface are at 300 K, without spin–orbit coupling. The plasma frequency is Drude's, unscreened. All electrons are taken to have one mean free path λ, which isn't calculated. Correlations that make electrons heavier are left out."], "structure": {"origin_choice": 2, "cell": {"a": 4.476, "c": 24.163}, "sites": [["Mg", "8e", 0, 0.25, 0.0663], ["Rh", "4a", 0, 0.75, 0.125], ["Bi", "8e", 0, 0.25, 0.1942]], "relaxed_in": "r²SCAN+rVV10", "starting_structure": "a calculated one from the Alexandria database"}, "values": {"plasma_frequency_eV": 3.55, "rms_fermi_velocity_1e5_m_per_s": 5.56, "resistivity_times_mean_free_path_1e-16_ohm_m2": 22.5, "lowest_plasma_frequency_eV": 3.55, "highest_plasma_frequency_eV": 3.56, "resistivity_times_mean_free_path_along_best_axis_1e-16_ohm_m2": 21.7, "resistivity_times_mean_free_path_along_worst_axis_1e-16_ohm_m2": 24.3}, "ground_state": {"method": "r²SCAN+rVV10", "program": "dft", "energy_above_hull_meV_per_atom": 136, "magnetic_order": "none"}, "notes_on_the_results": {"notes": ["The plasma frequency is 3.55 eV in the ab plane and 3.56 along c, with a root mean square of 3.55. On their own k-mesh, these sums have 0.38 states per eV and atom at the Fermi level.", "The resistivity times λ is 21.7 × 10⁻¹⁶ Ω m² in the ab plane and 24.3 along c, with a harmonic mean of 22.5."]}, "run_times": {"this_property": ["r²SCAN+rVV10 single point with band energies, 7 runs (10 atoms, 243 k-points): from 7 s (bands at 40 k-points) to 16 s (bands at 572 k-points) on 16 vCPUs, summing to 79 s.", "BoltzTraP2, band interpolation and Boltzmann transport, 4 runs (10 atoms, 6 bands): from 3 s (108 irreducible k-points) to 6 s (572 irreducible k-points) on 4 vCPUs (AMD EPYC), summing to 17 s.", "Together these used 22 vCPU-minutes."]}}